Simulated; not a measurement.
{"formula": "Ti4Rh3Pt2", "space_group": "C2/m", "property": "optical response and colour of a metal", "method": {"name": "r²SCAN", "program": "dft", "known_error": "In our tests on 21 metals, its reflectance near 633 nm missed the measured one by 4 percentage points in the median, but by 19 to 28 in copper, TiN and AuAl₂, and in an earlier test by 38 in VN."}, "notes": ["The spectrum is that of independent particles, without local fields or spin–orbit coupling. The free electrons' damping isn't calculated, but taken as 0.1 eV. The transitions between bands are smeared by 0.1 eV, and their lifetimes, which would smooth peaks and dips, are left out.", "A reflectance is a flat surface's at normal incidence, and the colour is that of its mirror reflection in daylight. They and ε are means over polarisations. The film is free-standing and has that mean ε, and the sunlight is AM1.5G. The sphere is far smaller than the wavelength, and a value for a range is a mean over photon energy. The dip is the lowest clear local minimum from 390 to 750 nm, and its place is only rough.", "The lowest plasmon is taken as the first energy at which ε₁ rises through zero with an ε₂ under 2, or under 5 if that zero is sharp. The strongest peak of energy loss can lie far higher. Over 8 eV ε₁ often grazes zero, so the plasmon can be many eV wide, and another zero could have counted. Its energy hasn't been tested against measurement."], "values": {"unscreened_plasma_energy_of_free_electrons_eV": 2.94, "least_unscreened_plasma_energy_over_polarisations_eV": 2.19, "polarisation_of_plasmon_and_onset": "in the direction in which the crystal conducts best", "lowest_plasmon_eV": 12.7, "interband_onset_eV": null, "reflectance_percent": {"450 nm": 55, "550 nm": 54, "633 nm": 55, "650 nm": 54}, "permittivity_at_633_nm": {"ε1": 7.2, "ε2": 28}, "dip_in_reflectance": {"wavelength_nm": 570, "reflectance_percent": 54}, "interband_ε2": {"0.5 eV": 92, "0.75 eV": 55, "1 eV": 43, "1.25 eV": 30, "1.5 eV": 28, "2 eV": 27, "3 eV": 25, "5 eV": 11}, "colour_CIELAB": {"L*": 79, "a*": 0, "b*": 0, "C*": 0}, "sunlight_absorbed_by_an_opaque_piece_percent": 41, "daylight_through_a_10_nm_film_percent": 16, "width_of_hyperbolic_range_eV": 0.0, "absorption_of_a_small_sphere_in_water_um2_per_um3": {"400 to 700 nm": 9.0, "700 to 1350 nm": 4.3}, "mean_interband_ε2_from_800_to_2500_nm": 45}, "structure": {"cell": {"a": 8.345, "b": 4.033, "c": 8.207, "beta": 100.9}, "sites": [["Ti", "4i", 0.0293, 0, 0.3458], ["Ti", "4i", 0.3448, 0, 0.1207], ["Rh", "2a", 0, 0, 0], ["Rh", "4i", 0.3406, 0, 0.4221], ["Pt", "4i", 0.3253, 0, 0.791]], "relaxed_in": "r²SCAN", "starting_structure": "a calculated one from the Alexandria database"}, "ground_state": {"method": "r²SCAN", "program": "dft", "energy_above_hull_meV_per_atom": 85, "magnetic_order": "none"}, "notes_on_the_results": {"notes": ["The free electrons' plasma energy is 2.94 eV (3.8 at 30° from a, 2.6 along b and 2.2 at 41° from c). The plasmon is given for light polarised in the direction in which the crystal conducts best. That polarisation's ε₁ first rises through zero at 1.49 eV, but with an ε₂ of 21 that is too damped to count as a plasmon. The lowest zero that is sharp, or has little loss, is the plasmon at 12.70 eV.", "For light polarised in the direction in which the crystal conducts best, the ε₂ of the transitions between bands is already over 1 at 0.3 eV, the lowest energy that is looked at, so no onset is given. A clear window, in which it stays under 1 just above the plasmon, is looked for only where the plasmon lies under 5 eV.", "At 633 nm, by axis, ε is 4.8 + 32i at 50° from a, 7.8 + 32i along b and 9.0 + 19i at 39° from c. Depending on the polarisation, the reflectance runs from 46 to 60%, a contrast of 13 points by the unrounded values.", "The absorption of a small sphere of it in water has no strong, clear peak between 0.5 and 5 eV, but rises to 44 μm² per μm³ by 5 eV. The sphere's plasmon needs ε₁ near −3.5 and a small ε₂.", "From 0.3 eV, the lowest energy that is looked at, to 1.51 eV, ε₁ is negative for one polarisation and positive for another, and that is the widest of several such stretches. But to count as hyperbolic it has to be larger in size than ε₂ in both, and no such range is 0.05 eV wide. Within that stretch it comes nearest at 0.88 eV, where ε is −18 + 44i at 37° from a and 16 + 39i along b."]}, "run_times": {"this_property": ["r²SCAN single point with independent-particle optics (9 atoms, 484 k-points, 155 bands, k·p interpolation between the k-points): 3.9 min on 4 vCPUs (AMD EPYC)."]}}